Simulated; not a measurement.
{"formula": "Mn3Ga2Al2", "space_group": "C2/m", "property": "orbital make-up of the electronic states", "method": {"name": "r²SCAN, with Löwdin's projections of the states", "program": "our DFT code", "known_error": "In our tests on 61 crystals, our DFT code and VASP agreed within 0.05 eV on a centre and 1 point on a share nine times in ten, but another choice of orbitals often changes a share by 10 to 60% of itself, and typically moves a centre by 0.1 eV, or by 0.3 for an early metal's d and 0.7 for a metal's p."}, "notes": ["Our DFT code projects the states on free atoms' orbitals, made orthogonal by Löwdin's method, and our own script averages over energy, so counts and shares are approximate.", "A shell's centre is the mean energy of the middle 80% of its filled states, over all its element's atoms, and its marks are the means around their 10% and 90% points. Its count includes its share of the bonds, so a formally empty shell has one too.", "Energies are from the Fermi level, and states are counted down to −12 eV, or −17 for Ga 4s, Ga 4p and Al 3p. A shell may have gaps between its marks, so its centre is a mean and needn't be a level. Weight in a distant band can pull a mark far out, and the centre too.", "Densities of states are of both spins, and are converged to about 5%, except beside narrow peaks and in dips. Those at the Fermi level are averaged over about 0.1 eV, so beside a steep edge they take in its tail.", "The rest of the states lies in shells that aren't named, such as most elements' outer s, or in no orbital, as between the atoms. Most metals' empty p shells aren't projected on, so their neighbours' counts and shares take in part of that weight.", "The remaining notes are on the crystal's structure and ground state.", "r²SCAN can give a metal moments that are too large, or that the real one lacks, and can choose the wrong order.", "r²SCAN's large moments on Mn made several metals' volumes over 5% too large in our tests."], "values": {"filled_shells": {"Mn 3d": {"electrons_per_atom": 5.8, "centre_eV": -2.48, "lower_mark_eV": -4.3, "upper_mark_eV": -0.8}, "Ga 4s": {"electrons_per_atom": 1.1, "centre_eV": -7.04, "lower_mark_eV": -10.2, "upper_mark_eV": -2.4}, "Ga 4p": {"electrons_per_atom": 2.5, "centre_eV": -3.94, "lower_mark_eV": -8.2, "upper_mark_eV": -0.8}, "Al 3p": {"electrons_per_atom": 2.3, "centre_eV": -4.06, "lower_mark_eV": -8.6, "upper_mark_eV": -0.9}}, "states_at_the_fermi_level_per_eV_per_atom": 0.38, "mean_states_per_eV_per_atom_in_ranges_from_the_fermi_level": {"−1.5 to 0 eV": 0.59, "−0.3 to 0 eV": 0.39, "0 to 0.3 eV": 0.44, "0 to 1.5 eV": 0.44}, "shares_at_the_fermi_level_percent": {"Mn 3d": 61, "Al 3p": 14, "Ga 4p": 14, "Ga 4s": 2, "the rest": 9}, "states_at_the_fermi_level_per_eV_per_atom_of_its_element": {"Mn 3d": 0.54, "Ga 4s": 0.023, "Ga 4p": 0.18, "Al 3p": 0.19}}, "structure": {"cell": {"a": 8.371, "b": 3.798, "c": 6.344, "beta": 101.2}, "sites": [["Mn", "2a", 0, 0, 0], ["Mn", "4i", 0.4227, 0, 0.2854], ["Ga", "4i", 0.2897, 0, 0.8614], ["Al", "4i", 0.1366, 0, 0.4236]], "relaxed_in": "r²SCAN", "starting_structure": "a calculated one from the Alexandria database"}, "ground_state": {"method": "r²SCAN", "program": "our DFT code", "energy_above_hull_meV_per_atom": 37, "magnetic_order": "antiferromagnetic"}, "notes_on_the_results": {"notes": ["Within 1.5 eV of the Fermi level the density of states, per eV and atom and averaged over about 0.1 eV, is highest (0.71) at −0.75 eV. Within 1.5 eV of the Fermi level it is lowest (0.25) at +0.65 eV."]}, "run_times": {"this_property": ["Our DFT code, r²SCAN single point with density of states (14 atoms, 270 k-points, 1,496-point k-mesh for the density of states, spin-polarised): 65 s on 16 vCPUs (AMD EPYC)."]}}